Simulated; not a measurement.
{"formula": "Ti2Fe3", "space_group": "I4/mmm", "property": "plasma frequency and Fermi velocity", "method": {"name": "r²SCAN", "program": "The DFT code and BoltzTraP2 26.3.1", "known_error": "In our tests on 28 metals, its plasma frequencies missed the measured ones by 13% in the median and were mostly too high, most of all in the magnets Fe and FeSn, at 1.7 and 2.6 times the measured."}, "notes": ["BoltzTraP2 interpolated the bands from 273 irreducible k-points. The sums over the Fermi surface are at 300 K, without spin–orbit coupling. The plasma frequency is Drude's, unscreened. All electrons are taken to have one mean free path λ, which isn't calculated. Correlations that make electrons heavier are left out.", "These are the figures of the magnetic order that is given, and can change much with that order.", "The remaining notes are on the crystal's structure and ground state.", "r²SCAN puts the magnetic metals Cr, Fe and Co too low in energy beside many of their compounds, so one that has been made can seem unstable, most of all where that element is among its competing phases.", "r²SCAN can give a metal moments that are too large, or that the real one lacks, and can choose the wrong order."], "values": {"plasma_frequency_eV": 3.98, "rms_fermi_velocity_1e5_m_per_s": 3.53, "resistivity_times_mean_free_path_1e-16_ohm_m2": 12.0, "lowest_plasma_frequency_eV": 3.9, "highest_plasma_frequency_eV": 4.01, "resistivity_times_mean_free_path_along_best_axis_1e-16_ohm_m2": 11.2, "resistivity_times_mean_free_path_along_worst_axis_1e-16_ohm_m2": 14.0, "spin_polarisation_of_current_percent": 1}, "structure": {"cell": {"a": 2.97, "c": 14.795}, "sites": [["Ti", "4e", 0, 0, 0.4004], ["Fe", "2a", 0, 0, 0], ["Fe", "4e", 0, 0, 0.2054]], "relaxed_in": "r²SCAN", "starting_structure": "a calculated one from the Open Quantum Materials Database"}, "ground_state": {"method": "r²SCAN", "program": "dft", "energy_above_hull_meV_per_atom": 60, "magnetic_order": "ferrimagnetic"}, "notes_on_the_results": {"notes": ["The plasma frequency is 4.01 eV in the ab plane and 3.90 along c, with a root mean square of 3.98.", "The resistivity times λ is 11.2 × 10⁻¹⁶ Ω m² in the ab plane and 14.0 along c, with a harmonic mean of 12.0.", "The mean plasma frequency is 2.82 eV for the majority spin and 2.80 eV for the minority spin, which add in squares. In these sums the two spins have 0.26 and 0.38 states per eV and atom, with root-mean-square velocities of 3.95 and 3.21 × 10⁵ m/s. With one relaxation time, the current's spin polarisation is 1%, in favour of the majority spin."]}, "run_times": {"this_property": ["r²SCAN single point with band energies (5 atoms, 1,600 k-points, bands at 119 k-points, spin-polarised): 24 s on 4 vCPUs (AMD EPYC).", "r²SCAN single point with band energies, 2 runs (5 atoms, 1,600 k-points, spin-polarised): 10 s (bands at 273 k-points) and 18 s (bands at 320 k-points) on 16 vCPUs (AMD EPYC).", "BoltzTraP2, band interpolation and Boltzmann transport, 2 runs (5 atoms, 14 bands): 11 s (119 irreducible k-points) and 12 s (273 irreducible k-points) on 4 vCPUs (AMD EPYC).", "Together these used 11 vCPU-minutes."]}}